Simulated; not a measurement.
{"formula": "RbCd(CO3)F", "space_group": "P-6m2", "property": "effective masses", "method": {"name": "r²SCAN without spin–orbit coupling or phonons, as the bare bands' conductivity masses, averaged over each edge's carriers at 300 K", "program": "The DFT code and BoltzTraP2 26.3.1", "known_error": "We have no test on bands as narrow as its holes', whose masses depend strongly on the functional, and whose real carriers often hop as small polarons, while in our tests the electrons' masses of 12 semiconductors were 8% off HSE06's."}, "notes": ["A carrier's mass is the harmonic mean over directions.", "The distance to the next band is the least at one k-point, among the states within 0.1 eV of the edge.", "Values are capped at 50 mₑ. A heavier mass is only rough, and the interpolation's noise can make it far too light.", "The remaining notes are on the crystal's structure and ground state.", "The gap of an oxide of Zn, Cd, In or tetravalent Sn in r²SCAN is often half the real one."], "caution": "The crystal's structure or ground state is in some doubt; see the notes after the results.", "structure": {"cell": {"a": 5.086, "c": 4.561}, "sites": [["Rb", "1a", 0, 0, 0], ["Cd", "1d", "1/3", "2/3", 0.5], ["C", "1f", "2/3", "1/3", 0.5], ["O", "3k", 0.8122, 0.1878, 0.5], ["F", "1c", "1/3", "2/3", 0]], "relaxed_in": "r²SCAN", "starting_structure": "a calculated one from the Materials Cloud three-dimensional crystals database, as copied in the data set Massive Atomic Diversity"}, "values": {"electron_mass_mₑ": 0.44, "electron_masses_by_direction_mₑ": {"in the ab plane": 0.4, "along c": 0.51}, "electron_density_of_states_mass_mₑ": 0.43, "effective_density_of_conduction_states_at_300_K_per_cm3": 7.2e+18, "conduction_bottom_at": "Γ", "distance_to_the_next_conduction_band_eV": 4.25, "hole_mass_mₑ": 7.4, "hole_masses_by_direction_mₑ": {"in the ab plane": 4.9, "along c": "over 50"}, "hole_density_of_states_mass_mₑ": 11, "effective_density_of_valence_states_at_300_K_per_cm3": 9.8e+20, "valence_top_at": "A", "distance_to_the_next_valence_band_eV": 1.17}, "ground_state": {"method": "r²SCAN", "program": "dft", "energy_above_hull_meV_per_atom": 43, "magnetic_order": "none"}, "notes_on_the_results": {"notes": ["The valence band comes within 0.02 eV of its top at Γ too.", "Holes, whose edge lies at A: 4.91 mₑ in the ab plane and 16000 along c, with a harmonic mean of 7.37. Their band comes within 0.02 eV of that edge at Γ, where the gap counts as direct. Their density-of-states mass, with all bands and valleys, is 11.5 mₑ. At the edge's own wavevector, the next band lies 1.26 eV lower. Among the states within 0.1 eV of the edge, that vertical distance falls to about 1.17 eV.", "The remaining notes are on the crystal's structure and ground state.", "The crystal lies 43 meV per atom above another structure of this formula, a measured one (COD 4003214) in space group P-6c2."]}, "run_times": {"this_property": ["r²SCAN single point with band energies, 5 runs (7 atoms, 5×5×5 k-mesh): from 7 s (bands at 35 k-points) to 15 s (bands at 320 k-points) on 4 vCPUs (AMD EPYC), summing to 55 s.", "BoltzTraP2, band interpolation and Boltzmann transport (7 atoms, 2 bands, 245 irreducible k-points): 7 s on 4 vCPUs (AMD EPYC).", "Together these used 4.1 vCPU-minutes."]}}